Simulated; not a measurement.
{"formula": "La8Co3Ag2", "space_group": "P2/m", "property": "Bader charges", "method": {"name": "r²SCAN, with Bader's analysis of the density", "program": "our DFT code", "known_error": "In our tests on over 100 crystals, our DFT code's and VASP's mean charges of an element differed by 0.01 e in the median, and by about 0.3 e at most, in perchlorates, where our DFT code's match a calculation with all the electrons."}, "notes": ["Sites are numbered by element in the order of the structure's list, and are given only where an element's atoms differ by 0.05 e or more.", "A Bader charge is not an oxidation state: in a salt it's usually smaller, and in an alloy it also counts how the atoms share the space.", "Our own script averages the atoms' charges, and gives any maximum of the density on a bond between two like atoms of a non-metal or metalloid to those atoms.", "Electrons between the atoms, as in an electride, count as an atom's unless the density has a maximum there.", "The remaining notes are on the crystal's structure and ground state.", "r²SCAN puts the magnetic metals Cr, Fe and Co too low in energy beside many of their compounds, so one that has been made can seem unstable, most of all where that element is among its competing phases."], "structure": {"cell": {"a": 8.263, "b": 4.936, "c": 9.806, "beta": 103.17}, "sites": [["La", "2m", 0.174, 0, 0.4104], ["La", "2m", 0.307, 0, 0.0965], ["La", "2n", 0.02, 0.5, 0.8275], ["La", "2n", 0.42, 0.5, 0.6534], ["Co", "1a", 0, 0, 0], ["Co", "2n", 0.2979, 0.5, 0.3132], ["Ag", "2m", 0.2259, 0, 0.7574]], "relaxed_in": "r²SCAN", "starting_structure": "a calculated one from the Alexandria database"}, "values": {"mean_charges_e": {"La": 0.99, "Co": -1.63, "Ag": -1.5}, "charges_of_unlike_sites_e": {"La1": 1.01, "La2": 1.0, "La3": 1.0, "La4": 0.93, "Co1": -1.45, "Co2": -1.72}, "mean_basin_volumes_Å3": {"La": 29.0, "Co": 26.7, "Ag": 38.5}}, "ground_state": {"method": "r²SCAN", "program": "our DFT code", "energy_above_hull_meV_per_atom": 94, "magnetic_order": "none"}, "run_times": {"this_property": ["Our DFT code, r²SCAN single point with Bader charges (13 atoms, 210 k-points): 46 s on 16 vCPUs (Intel Xeon)."]}}